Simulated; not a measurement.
{"formula": "CuAlO2", "space_group": "R-3m", "property": "core-level shift in X-ray photoemission", "of": {"line": "O 1s", "reference": "IrO₂, in space group 136"}, "method": {"name": "r²SCAN without spin–orbit coupling, with a core electron taken out of one atom in a supercell of 64 atoms, and the valence electrons relaxed (ΔSCF). Our own script subtracts the reference crystal's result", "program": "VASP 6.6.1, with our DFT code and pydefect 0.10.1 for a charged supercell's images", "known_error": "In our tests on 16 lines of oxides with a gap, 11 shifts were 0.4 to 1.5 eV above the measured ones, by 1.1 on average, and the others, which were Ti's and those of the narrow-gap Bi₂O₂Se, were up to 0.8 below them."}, "notes": ["The hole leaves the supercell charged. The screening part includes a correction of +0.46 eV for its periodic images, with the electrons' permittivity of 4.2 to 5.8 that our DFT code gives in r²SCAN.", "Counted from the valence band's top, as the known error's measurements of such crystals are too, a shift tells as much of that top as of the atom's charge. Counted from the Fermi level, as most spectra are, the line would lie higher by up to that top's real distance from the conduction band. The top is r²SCAN's, whose error differs between kinds of state, so a small shift between two crystals with unlike tops may be the functional's.", "A positive shift is a higher binding energy than the reference's. The initial-state part is from the level's depth in the ground state, and the screening part is positive where the hole is screened less well than in the reference. Satellites, vibrations and surfaces are left out.", "The level's depth is from the crystal's own cell, and the screening part from two runs of the supercell with the same settings, with the hole and without. There the hole's atom is a species of its own, and the others may have softer PAW files.", "The reference was calculated at its measured structure.", "The remaining notes are on the crystal's structure and ground state.", "r²SCAN puts Cu's and Ag's filled d levels too high, so such a compound's gap is typically 0.8 to 1.5 eV too narrow, and can close."], "values": {"binding_energy_from_the_valence_band_top_eV": 530.65, "binding_energy_shift_eV": 0.65, "initial_state_part_eV": -1.38, "screening_part_eV": 2.03, "counted_from": "the valence band's top", "reference_counted_from": "the Fermi level"}, "structure": {"cell": {"a": 2.845, "c": 16.943}, "sites": [["Cu", "3a", 0, 0, 0], ["Al", "3b", 0, 0, 0.5], ["O", "6c", 0, 0, 0.1098]], "relaxed_in": "r²SCAN", "starting_structure": "a calculated one from the Materials Project"}, "ground_state": {"method": "r²SCAN", "program": "our DFT code", "energy_above_hull_meV_per_atom": 0, "magnetic_order": "none"}, "run_times": {"this_property": ["Our DFT code, r²SCAN DFPT permittivity and Born charges with their ground state (4 atoms, 500 k-points, 500-point k-mesh for the density and further k-points of its own for the field's response): 12 s on 4 vCPUs (AMD EPYC).", "pydefect, image-charge correction: 2 s on 4 vCPUs (AMD EPYC).", "Its runs, timed or not, include those on its reference."]}}